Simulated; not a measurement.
{"formula": "Mo", "space_group": "Im-3m", "property": "relaxed structure and ground state", "method": {"name": "MS2", "program": "VASP 6.6.1", "in_general": "The crystal is relaxed with density functional theory in VASP, a plane-wave PAW code, using MS2, a meta-GGA functional, with spin. DFT starts from a learned potential's guess (PET-MAD or PET-OMat) where that lies near the starting structure, and from the starting structure too where the guess goes far. A few collinear magnetic orders are tried wherever a moment survives, and the relaxation keeps the starting symmetry unless such an order lowers it. All this is at 0 K, for perfectly ordered crystals, without zero-point energy, spin–orbit coupling, a Hubbard U or long-range dispersion forces. VASP gives the energies, forces and stresses, and our own optimiser moves the atoms and the cell, with the stress corrected for the finite cutoff. In our tests, runs on one structure settled in states up to 0.17 eV per atom apart, and volumes were up to 8% too small."}, "structure": {"cell": {"a": 3.141}, "sites": [["Mo", "2a", 0, 0, 0]], "relaxed_in": "MS2", "starting_structure": "a measured one from the Crystallography Open Database", "before_relaxation": {"space_group": "Im-3m", "cell": {"a": 3.146}, "sites": [["Mo", "2a", 0, 0, 0]]}}, "values": {"volume_Å3_per_atom": 15.5, "density_g_per_cm3": 10.28, "formation_energy_eV_per_atom": 0.0, "band_gap_eV": 0.0, "magnetic_order": "none"}, "measured": ["Measured at an unlisted temperature: a = 3.146 Å (Bernuy-Lopez et al., Chemistry of Materials, 2007; COD 4001313). The relaxed volume is 0.5% smaller."], "notes_on_the_results": {"notes": ["Relaxed Mo: space group Im-3m, 1 atom in the primitive cell, 15.50 Å³ per atom, 10.28 g/cm³", "Neighbours: Mo has 14 Mo (8 at 2.72 and 6 at 3.14 Å).", "Formation energy: 0.000 eV per atom, from bcc Mo (space group Im-3m).", "Magnetism: no moments. No lower state came from starting with parallel spins.", "Band gap (MS2): none, so it is a metal. The density of states at the Fermi level, averaged over about 0.1 eV, is 0.57 per eV per atom."]}, "run_times": {"this_calculation": ["VASP, MS2 single point, 3 runs (1 atom, light settings): from 12 s (14×14×14 k-mesh) to 23 s (7×7×7 k-mesh, spin-polarised) on 4 vCPUs, summing to 54 s.", "The learned potential PET-OMat, finite-difference Hessian to precondition DFT's relaxation, 2 runs (1 atom): 8 to 10 s each on 4 vCPUs.", "VASP, MS2 relaxation, 2 runs (1 atom): 24 s (15×15×15 k-mesh, 2 steps) and 1.7 min (20×20×20 k-mesh, 3 steps) on 4 vCPUs.", "VASP, MS2 single point with band energies (1 atom, 14×14×14 k-mesh, bands at 232 k-points): 49 s on 4 vCPUs (AMD EPYC).", "Together these used 17 vCPU-minutes."]}}